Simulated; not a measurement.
{"formula": "Ca5Zn3", "space_group": "P4/mmm", "property": "plasma frequency and Fermi velocity", "method": {"name": "r²SCAN", "program": "The DFT code and BoltzTraP2 26.3.1", "known_error": "In our tests on 28 metals, its plasma frequencies missed the measured ones by 13% in the median and were mostly too high, most of all in the magnets Fe and FeSn, at 1.7 and 2.6 times the measured."}, "notes": ["BoltzTraP2 interpolated the bands from 255 irreducible k-points. The sums over the Fermi surface are at 300 K, without spin–orbit coupling. The plasma frequency is Drude's, unscreened. All electrons are taken to have one mean free path λ, which isn't calculated. Correlations that make electrons heavier are left out."], "values": {"plasma_frequency_eV": 4.68, "rms_fermi_velocity_1e5_m_per_s": 5.46, "resistivity_times_mean_free_path_1e-16_ohm_m2": 14.0, "lowest_plasma_frequency_eV": 4.65, "highest_plasma_frequency_eV": 4.7, "resistivity_times_mean_free_path_along_best_axis_1e-16_ohm_m2": 13.8, "resistivity_times_mean_free_path_along_worst_axis_1e-16_ohm_m2": 14.5}, "structure": {"cell": {"a": 3.693, "c": 16.878}, "sites": [["Ca", "1a", 0, 0, 0], ["Ca", "2g", 0, 0, 0.2126], ["Ca", "2h", 0.5, 0.5, 0.3948], ["Zn", "1b", 0, 0, 0.5], ["Zn", "2h", 0.5, 0.5, 0.1085]], "relaxed_in": "r²SCAN", "starting_structure": "a calculated one from the Alexandria database"}, "ground_state": {"method": "r²SCAN", "program": "dft", "energy_above_hull_meV_per_atom": 2, "magnetic_order": "none"}, "notes_on_the_results": {"notes": ["The plasma frequency is 4.70 eV in the ab plane and 4.65 along c, with a root mean square of 4.68. On their own k-mesh, these sums have 0.81 states per eV and atom at the Fermi level.", "The resistivity times λ is 13.8 × 10⁻¹⁶ Ω m² in the ab plane and 14.5 along c, with a harmonic mean of 14.0."]}, "run_times": {"this_property": ["r²SCAN single point with band energies (8 atoms, 256 k-points, bands at 45 k-points): 16 s on 4 vCPUs (AMD EPYC).", "r²SCAN single point with band energies, 4 runs (8 atoms, 256 k-points): from 7 s (bands at 108 k-points) to 16 s (bands at 320 k-points) on 16 vCPUs (AMD EPYC), summing to 47 s.", "BoltzTraP2, band interpolation and Boltzmann transport, 3 runs (8 atoms, 7 bands): from 9 s (45 irreducible k-points) to 14 s (255 irreducible k-points) on 4 vCPUs (AMD EPYC), summing to 35 s.", "Together these used 16 vCPU-minutes."]}}